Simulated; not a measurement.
{"formula": "TaPtGa", "space_group": "F-43m", "property": "point defect", "of": {"defect": "B on Ga's site"}, "method": {"name": "DD-RSH-CAM supercell at one k-point, with the atoms held where r²SCAN left them after a search in PBEsol, and corrected for its size", "program": "VASP 6.6.1, with our DFT code for the band gap and the permittivities, and pydefect 0.10.1 for the correction"}, "notes": ["An electron that might trap itself beside it wasn't sought. Only the nearest neighbours are listed, so longer bonds may be left out.", "The remaining notes are on the crystal's structure and ground state.", "In an intermetallic compound, boride, carbide or silicide of a transition metal, the gap in r²SCAN can be too wide as well as too narrow.", "With spin–orbit coupling a gap in r²SCAN is usually too narrow, so it needn't be nearer the real one than the gap without."], "structure": {"cell": {"a": 6.018}, "sites": [["Ta", "4a", 0, 0, 0], ["Pt", "4c", 0.25, 0.25, 0.25], ["Ga", "4b", 0.5, 0.5, 0.5]], "relaxed_in": "r²SCAN", "starting_structure": "a calculated one from the Open Quantum Materials Database"}, "values": {"host_band_gap_eV": 1.25, "stable_charges": [0], "transition_levels": []}, "ground_state": {"method": "r²SCAN", "program": "our DFT code", "energy_above_hull_meV_per_atom": 0, "magnetic_order": "none"}, "notes_on_the_results": {"notes": ["Charges from +2 to −2 were calculated, in a supercell of 48 atoms whose images lie 10.4 Å apart. There, at one mean-value k-point, away from Γ, VASP relaxed 14 defect structures with PBEsol, and then, with r²SCAN, the best at each charge that the defect held. A relaxation stops, often at its first step in the second functional, once it is predicted to gain under 4 meV more in the first or 8 meV in the second, and that gain is counted. One that runs out of steps may have up to 50 meV left. The size correction (after Kumagai and Oba) uses a static permittivity of 24.", "VASP then ran DD-RSH-CAM on one of the defect's structures and on the perfect cell, with the atoms held. Those are the states that were stable in r²SCAN or might become so, and the hybrid hasn't tested any other charge. The valence-band top is the perfect cell's highest level, moved by r²SCAN's step from its k-point to the true top, and the gap of 1.3 eV is DD-RSH-CAM's by our DFT code. These values leave out spin–orbit coupling, which narrows the ground state's gap by 0.16 eV. DD-RSH-CAM's share of exact exchange falls from 100% at short range to 5% at long range, which is the inverse of the crystal's electronic permittivity, and is half way between at 0.3 Å. Where a band edge is made of d levels whose shell isn't full, DD-RSH-CAM's gap can be far too wide: by 1 to 3 eV in the monoxides from MnO to NiO (Liu et al., 2020, J. Phys.: Condens. Matter 32, 015502). In our tests it is 0.7 eV too wide in TiO₂, whose shell is empty, and in LiCoO₂, whose cobalt has no moment, it is 6.5 eV where HSE06 gives 4.2.", "The defect is neutral at every Fermi level, with no level found in the gap. No positive state was found to be stable in the gap. No negative state was found to be stable in the gap.", "Counting from the valence-band top, the study from r²SCAN's energies, in HSE06's gap of 1.6 eV, has no level in the gap.", "At a charge of 0, it has 4 Pt at 2.51 to 2.54 Å and 6 Ta at 2.97 to 2.99 Å, where Ga had 4 Pt at 2.61 Å and 6 Ta at 3.01 Å."], "on_the_method": {"known_error": "This sort of defect wasn't checked systematically, but donors' levels deeper than 0.1 eV were 0.4 eV from measured ones on average, and anion vacancies' 0.2 eV."}}, "run_times": {"this_property": ["Our DFT code, r²SCAN DFPT permittivity and Born charges with their ground state (3 atoms, 432 k-points, 1,024-point k-mesh for the density and further k-points of its own for the field's response): 20 s on 4 vCPUs (AMD EPYC).", "Our DFT code, RPA@r²SCAN dielectric matrix at one q-point with its ground state (3 atoms, 2×2×2 k-mesh, 489 empty bands, 150 eV screening cutoff): 6 s on 4 vCPUs (Intel Xeon).", "Our DFT code, DD-RSH-CAM single point (3 atoms, 7×7×7 k-mesh): 18 s on 16 vCPUs (Intel Xeon).", "Our DFT code, DD-RSH-CAM's screened stand-in single point with band energies (3 atoms, 7×7×7 k-mesh, bands at 3 k-points): 35 s on 16 vCPUs (Intel Xeon).", "Our DFT code, r²SCAN single point (3 atoms, 6×6×6 k-mesh): 5 s on 4 vCPUs (Intel Xeon).", "Our DFT code, HSE06 single point with band energies (3 atoms, 7×7×7 k-mesh, bands at 3 k-points): 15 s on 16 vCPUs (AMD EPYC).", "Our DFT code, r²SCAN single point with band energies (3 atoms, 7×7×7 k-mesh, bands at 4 k-points): 6 s on 4 vCPUs (Intel Xeon).", "Our DFT code, r²SCAN DFPT Γ-point phonons, permittivity and Born charges with their ground state (3 atoms, 432 k-points, 1,024-point k-mesh for the density and further k-points of its own for the field's response): 24 s on 4 vCPUs (AMD EPYC).", "pydefect, finite-size charge corrections, 11 runs: 2 to 3 s each on 4 vCPUs, summing to 24 s.", "Its runs, timed or not, include those on the perfect crystal, and the semilocal search for the defect's structures."]}}